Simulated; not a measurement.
{"formula": "BaNd2Ti3O10", "space_group": "Cmcm", "property": "orbital make-up of the electronic states", "method": {"name": "r²SCAN, with Löwdin's projections of the states", "program": "our DFT code", "known_error": "In our tests on 61 crystals, our DFT code and VASP agreed within 0.05 eV on a centre and 1 point on a share nine times in ten, but another choice of orbitals often changes a share by 10 to 60% of itself, and typically moves a centre by 0.1 eV, or by 0.3 for an early metal's d and 0.7 for a metal's p."}, "notes": ["Our DFT code projects the states on free atoms' orbitals, made orthogonal by Löwdin's method, and our own script averages over energy, so counts and shares are approximate.", "A shell's centre is the mean energy of the middle 80% of its filled states, over all its element's atoms, and its marks are the means around their 10% and 90% points. Its count includes its share of the bonds, so a formally empty shell has one too.", "What a shell has below the lowest energy that is counted, as in the 2s bands of N, O and F, is left out, so its count can be short.", "Energies are from the valence-band top, and states are counted down to −12 eV, or −17 for Ba 5p. A shell may have gaps between its marks, so its centre is a mean and needn't be a level. Weight in a distant band can pull a mark far out, and the centre too.", "The shares of the highest filled and the lowest empty state are means over any states that are degenerate with them. Those within 0.3 eV can differ, since a flatter band nearby can outweigh that state.", "The rest of the states lies in shells that aren't named, such as most elements' outer s, or in no orbital, as between the atoms. Most metals' empty p shells aren't projected on, so their neighbours' counts and shares take in part of that weight.", "The empty d shell of Ba is projected on for the shares, and not for the counts.", "The d shells of Ba and Nd are wide enough to take in part of the neighbours' states, so their weight in the filled states can be too high.", "These states are calculated without spin–orbit coupling, which would split Ba 5p.", "The remaining notes are on the crystal's structure and ground state.", "A real form can lie above another if it is made at high pressure or temperature. DFT can also misrank two forms, as r²SCAN puts rutile above anatase, and hcp Co above bcc.", "Nd is calculated as trivalent, with its 4f electrons held in the core, so their moment and levels are left out. Its PAW file is pslibrary's, regenerated with an added f projector that was set by agreement with VASP.", "The gap in r²SCAN is usually too narrow, but the 4f levels that are left out, above all Pr's and Tb's, can really lie inside a wide gap, and make the real one narrower still."], "caution": "The crystal's structure or ground state is in some doubt; see the notes after the results.", "values": {"filled_shells": {"Ba 5p": {"electrons_per_atom": 5.9, "centre_eV": -10.34, "lower_mark_eV": -10.7, "upper_mark_eV": -9.2}, "Nd 5d": {"electrons_per_atom": 1.2, "centre_eV": -2.8, "lower_mark_eV": -4.2, "upper_mark_eV": -0.9}, "Ti 3d": {"electrons_per_atom": 2.0, "centre_eV": -3.05, "lower_mark_eV": -4.2, "upper_mark_eV": -1.4}, "O 2p": {"electrons_per_atom": 4.9, "centre_eV": -2.13, "lower_mark_eV": -3.9, "upper_mark_eV": -0.6}}, "shares_within_0.3_eV_of_the_valence_band_top_percent": {"O 2p": 96, "Nd 5d": 1, "Ti 3d": 1, "the rest": 2}, "shares_within_0.3_eV_of_the_conduction_band_bottom_percent": {"Ti 3d": 90, "Nd 5d": 6, "O 2p": 4}, "shares_of_the_highest_filled_state_percent": {"O 2p": 98, "the rest": 1}, "shares_of_the_lowest_empty_state_percent": {"Ti 3d": 92, "Nd 5d": 7}}, "structure": {"cell": {"a": 3.897, "b": 28.194, "c": 7.634}, "sites": [["Ba", "4c", 0, 0.2575, 0.25], ["Nd", "4c", 0, 0.4272, 0.25], ["Nd", "4c", 0, 0.5802, 0.25], ["Ti", "4a", 0, 0, 0], ["Ti", "8f", 0, 0.1463, 0.5052], ["O", "4b", 0, 0.5, 0], ["O", "4c", 0, 0.1464, 0.25], ["O", "4c", 0, 0.877, 0.25], ["O", "4c", 0, 0.9836, 0.25], ["O", "8f", 0, 0.0667, 0.0515], ["O", "8f", 0, 0.2074, 0.546], ["O", "8f", 0, 0.3688, 0.0076]], "relaxed_in": "r²SCAN", "starting_structure": "a calculated one from the Materials Project"}, "ground_state": {"method": "r²SCAN", "program": "our DFT code", "energy_above_hull_meV_per_atom": 9, "magnetic_order_without_4f_moments": "none"}, "notes_on_the_results": {"notes": ["The highest energy at which Ba 5p holds most of the states is −9.96 eV, and the next band begins 5.25 eV above that.", "The remaining notes are on the crystal's structure and ground state.", "Another structure of this formula, one from the Materials Project in space group P2_1/m, lies 9 meV per atom below the crystal."]}, "run_times": {"this_property": ["Our DFT code, r²SCAN single point with density of states, 2 runs (32 atoms, 196 k-points, 1,568-point k-mesh for the density of states): 2.7 to 4.0 min each on 16 vCPUs (AMD EPYC).", "Of these, the runs added for the analysis of the shells (methods run: r²SCAN) used 43 vCPU-minutes.", "Of these, the runs added for the analysis of the band edges (methods run: r²SCAN) used 64 vCPU-minutes.", "A calculation may also rest on runs that weren't added for it."]}}